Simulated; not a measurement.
{"formula": "Cu2MgSnTe4", "space_group": "P-42m", "property": "band gap", "method": {"name": "HSE06, without phonons or spin–orbit coupling, but for the values that name the coupling", "program": "dft", "known_error": "In our tests HSE06 closed several narrow gaps, of up to 0.3 eV, and an optical one of 0.75 eV. A zero can also be false where the real crystal has a lower symmetry."}, "notes": ["The calculation keeps the crystal's symmetry, so it could miss a gap that needs orbitals or charges to order, or atoms to pair.", "The remaining notes are on the crystal's structure and ground state.", "r²SCAN+rVV10 puts Cu's and Ag's filled d levels too high, so such a compound's gap is typically 0.6 to 1.1 eV too narrow, and can close."], "values": {"band_gap_eV": 0.0, "band_gap_with_spin_orbit_eV": 0.0}, "structure": {"cell": {"a": 6.187, "c": 6.165}, "sites": [["Cu", "2e", 0.5, 0, 0], ["Mg", "1b", 0.5, 0.5, 0.5], ["Sn", "1c", 0, 0, 0.5], ["Te", "4n", 0.2534, 0.2534, 0.2196]], "relaxed_in": "r²SCAN+rVV10", "starting_structure": "a calculated one from the Open Quantum Materials Database"}, "ground_state": {"method": "r²SCAN+rVV10", "program": "dft", "energy_above_hull_meV_per_atom": 35, "band_gap_eV": 0.0, "band_gap_with_spin_orbit_eV": 0.0, "magnetic_order": "none"}, "notes_on_the_results": {"notes": ["The valence and conduction bands overlap, by at least 0.12 eV.", "When HSE06 is made self-consistent with spin–orbit coupling, any gap is still under 0.05 eV."]}, "run_times": {"this_property": ["HSE06 single point with band energies (8 atoms, 54 k-points, bands at 2 k-points): 58 s on 16 vCPUs (AMD EPYC).", "HSE06 single point (8 atoms, 54 k-points): 49 s on 16 vCPUs (AMD EPYC).", "HSE06+SOC single point with band energies (8 atoms, 54 k-points, bands at 1 k-point): 3.1 min on 32 vCPUs (AMD EPYC).", "Together these used 2.1 vCPU-hours."]}}